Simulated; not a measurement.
{"formula": "CdSe", "space_group": "F-43m", "property": "the elastic constants, and the bulk, shear and Young's moduli", "method": {"name": "small strains, starting from the crystal as relaxed in PBEsol", "program": "our DFT code", "run_in": "PBEsol", "as_run": ["Our DFT code strained the relaxed crystal, in PBEsol."], "in_general": "The cell is strained slightly along each independent direction, its atoms are relaxed, and the elastic constants are read from the stresses, in the ground state's own method and magnetic order. The moduli are Hill's means for a dense polycrystal at 0 K. They say how a perfect crystal gives at first, and nothing of when it yields or breaks. Our DFT code, VASP or ABINIT gives the forces and stresses, and our own scripts fit the constants to them. Outside our DFT code they also relax the atoms, and they correct VASP's stress for its cutoff."}, "notes": ["Our DFT code strained the relaxed crystal, in PBEsol."], "values": {"bulk_modulus_in_GPa": 52, "shear_modulus_in_GPa": 15, "Young's_modulus_in_GPa": 42}, "structure": {"cell": {"a": 6.082}, "sites": [["Cd", "4a", 0, 0, 0], ["Se", "4c", 0.25, 0.25, 0.25]], "relaxed_in": "PBEsol", "starting_structure": "a calculated one from the Materials Project"}, "notes_on_the_results": {"notes": ["Elastic constants in GPa (atoms relaxed under strains of about 1%): C₁₁ = 63.8, C₁₂ = 46.2, C₄₄ = 22.5.", "A polycrystal, by Hill's mean: bulk modulus 52.1 GPa, shear modulus 15.4 GPa, Young's modulus 42.1 GPa, Poisson's ratio 0.37."]}, "run_times": {"this_calculation": ["Our DFT code, PBEsol relaxation in a fixed cell for the elastic constants, 2 runs (2 atoms, 19×19×19 k-mesh, 3 steps): 16 to 27 s each on 16 vCPUs."]}}